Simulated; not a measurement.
{"formula": "MgSiP2", "space_group": "I-42d", "property": "core-level binding energy in X-ray photoemission", "of": {"line": "Si 2p3/2"}, "method": {"name": "HSE06 without the valence electrons' spin–orbit coupling, with a core electron taken out of one atom in a supercell of 64 atoms, and the valence electrons relaxed (ΔSCF)", "program": "dft", "known_error": "In our tests without moments, this calculation in HSE06 missed 25 measured lines of B to Ti by 0.45 eV on average, mostly on the low side."}, "notes": ["The hole leaves the supercell charged. The DFT code adds 0.24 eV for its periodic images, with the electrons' permittivity of 7.6 to 7.9 that it gives in r²SCAN.", "Counted from the valence band's top, an energy tells as much of that top as of the atom's charge, and a spectrum that is counted from the Fermi level would lie higher.", "The energies are the calculation's own, with no measured line to set their scale. In the supercell, the DFT code's search for a lower state of the electrons was off. Satellites, vibrations and surfaces are left out.", "The remaining notes are on the crystal's structure and ground state.", "The gap in r²SCAN is typically 20 to 30% too narrow, by our tests."], "structure": {"cell": {"a": 5.722, "c": 10.192}, "sites": [["Mg", "4a", 0, 0, 0], ["Si", "4b", 0, 0, 0.5], ["P", "8d", 0.2927, 0.25, 0.125]], "relaxed_in": "r²SCAN", "starting_structure": "a calculated one from the Open Quantum Materials Database"}, "values": {"binding_energy_from_the_valence_band_top_eV": 99.44, "counted_from": "the valence band's top"}, "ground_state": {"method": "r²SCAN", "program": "dft", "energy_above_hull_meV_per_atom": 0, "magnetic_order": "none"}, "notes_on_the_results": {"notes": ["The same calculation in plain r²SCAN gives 101.36 eV. Part of that difference is the core's own, and alike in all of the element's crystals."]}, "run_times": {"this_property": ["HSE06 single point (8 atoms, 72 k-points): 13 s on 16 vCPUs (AMD EPYC).", "r²SCAN DFPT permittivity and Born charges with their ground state (8 atoms, 5×5×5 k-mesh, 5×5×5 k-mesh for the density and further k-points of its own for the field's response): 12 s on 16 vCPUs (AMD EPYC).", "pydefect, image-charge correction: 3 s on 4 vCPUs (Intel Xeon).", "HSE06 ΔSCF core-level binding energy from a ground state and a spin-polarised core-hole run (64 atoms, 9 k-points): 20 min on 32 vCPUs (AMD EPYC).", "r²SCAN single point (8 atoms, 72 k-points): 4 s on 4 vCPUs (AMD EPYC).", "r²SCAN ΔSCF core-level binding energy from a ground state and a spin-polarised core-hole run (64 atoms, 9 k-points): 52 s on 16 vCPUs (AMD EPYC).", "Together these used 11 vCPU-hours."]}}